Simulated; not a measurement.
{"formula": "BaNiZrS3", "space_group": "Cmcm", "property": "surface energy and work function", "of": {"face": "(1 3 0)", "termination": "Ni, with Ba at 0.53 Å beneath it as cut"}, "method": {"name": "r²SCAN on a slab", "program": "dft", "known_error": "In our r²SCAN tests, work functions were 0.2 eV too low on average and up to 0.7 (37 faces of 16 crystals), and five elements' mean surface energies within 21% of measurement; compounds' are untested."}, "notes": ["The slab has no spin, so any moment that Ni would take up at the face is left out.", "The surface stress is rough: in our test on one face of a metal, it went from 0.8 to 1.9 N/m with the mesh and the thickness.", "The cut breaks 7.0 Ba–S (3.08 to 3.19 Å), 4.7 Ni–Zr (3.10 Å), 4.7 Zr–S (2.63 Å) and 2.3 Ni–S (2.28 Å) bonds per nm², for the two new faces together.", "The slab is bare and stoichiometric. A learned potential (PET-OMat) chose its cut and starting positions, from which r²SCAN relaxed it. A reconstruction may have been missed, and no other thickness was tried."], "caution": "Some of these results are doubtful; see the notes after them.", "values": {"surface_energy_J_per_m2": 0.46, "work_function_eV": null, "tensile_surface_stress_averaged_over_directions_N_per_m": 0.7, "outer_atoms_move_out_from_slab_middle_A": {"Ni": -0.62}}, "structure": {"cell": {"a": 3.79, "b": 13.561, "c": 9.655}, "sites": [["Ba", "4c", 0, 0.2592, 0.25], ["Ni", "4c", 0, 0.5313, 0.25], ["Zr", "4a", 0, 0, 0], ["S", "4c", 0, 0.938, 0.25], ["S", "8f", 0, 0.3723, 0.5588]], "relaxed_in": "r²SCAN", "starting_structure": "a calculated one from the Alexandria database", "slab": {"atoms": 48, "thickness_A": 11.6, "surface_cell": {"a": 8.85, "b": 9.65, "gamma": 90.0}}}, "ground_state": {"method": "r²SCAN", "program": "dft", "energy_above_hull_meV_per_atom": 17, "magnetic_order": "none"}, "notes_on_the_results": {"notes": ["The crystal has next to no gap, but the slab has one of 0.34 eV, and its Fermi level is taken at the middle of that. So its levels are unreliable, and aren't given as values.", "The remaining notes are on the crystal's structure and ground state.", "The ground state's bands, in r²SCAN, touch or overlap only slightly, and that functional can close a real gap."]}, "run_times": {"this_property": ["The learned potential PET-OMat, first guess at the structure, which DFT may not use (12 atoms): 9 s on 4 vCPUs (Intel Xeon).", "The learned potential PET-OMat, screening and relaxations of candidate slabs, 3 runs (at most 112 atoms): from 52 s (1 face) to 4.1 min (14 faces) on 16 vCPUs, summing to 5.9 min.", "r²SCAN relaxation in a fixed cell, 4 runs (cell with vacuum): from 2.0 min (48 atoms, 30 k-points, 5 steps) to 3.2 min (72 atoms, 12 k-points, 12 steps) on 16 vCPUs (Intel Xeon), summing to 10 min.", "r²SCAN single point, 8 runs: from 30 s (12 atoms, 840 k-points) to 3.3 min (72 atoms, 24 k-points, cell with vacuum) on 16 vCPUs (Intel Xeon), summing to 13 min.", "r²SCAN single point with band energies, 2 runs (cell with vacuum): 79 s (72 atoms, 24 k-points, bands at 12 k-points) and 1.8 min (48 atoms, 42 k-points, bands at 14 k-points) on 16 vCPUs.", "Together these used 8.5 vCPU-hours.", "These runs were for 4 cuts of its faces together."]}}